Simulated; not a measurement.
{"formula": "NaSc4F12", "space_group": "I4/mmm", "property": "band gap", "method": {"name": "HSE06, without phonons or spin–orbit coupling", "program": "dft", "known_error": "In our tests HSE06 and r²SCAN disagreed on which magnets are half-metals, as on Co₂MnSi and Co₂FeSi, and we have no test of one spin's gap against measurement."}, "notes": ["HSE06 exaggerates a metal's splitting of the spins, and can make a half-metal of one that really has no such gap, or no moments.", "The calculation keeps the crystal's symmetry, so it could miss a gap that needs orbitals or charges to order, or atoms to pair.", "The remaining notes are on the crystal's structure and ground state.", "Without a U, r²SCAN can turn an insulating oxide or halide with moments into a metal.", "r²SCAN can give a metal moments that are too large, or that the real one lacks, and can choose the wrong order."], "caution": "The crystal's structure or ground state is in some doubt; see the notes after the results.", "structure": {"cell": {"a": 8.039, "c": 7.874}, "sites": [["Na", "2a", 0, 0, 0], ["Sc", "8f", 0.25, 0.25, 0.25], ["F", "8h", 0.2931, 0.2931, 0], ["F", "16n", 0, 0.2435, 0.1944]], "relaxed_in": "r²SCAN", "starting_structure": "a calculated one from the Alexandria database"}, "values": {"band_gap_eV": 0.0, "gap_of_one_spin_eV": 9.64, "sizes_of_the_largest_moments_within_atomic_spheres_μB": {"Sc": 0.16}}, "ground_state": {"method": "r²SCAN", "program": "dft", "energy_above_hull_meV_per_atom": 39, "band_gap_eV": 0.0, "magnetic_order": "ferromagnetic", "kind_of_order_is_decided_in_this_method": false}, "notes_on_the_results": {"notes": ["It is a half-metal in HSE06: the minority spin has a gap of 9.64 eV, with the Fermi level about 9.0 eV above the gap's lower edge.", "In r²SCAN it is a half-metal too.", "The remaining notes are on the crystal's structure and ground state.", "The magnetic order is undecided, since the lowest states are too close to rank with confidence.", "The ground state's Fermi level lies about 0.4 eV above a gap of about 7.2 eV, with 1 electron between them for every 17 atoms."]}, "run_times": {"this_property": ["HSE06 single point with band energies (17 atoms, 4×4×4 k-mesh, bands at 2 k-points, spin-polarised): 81 s on 16 vCPUs (Intel Xeon)."]}}